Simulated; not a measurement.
{"formula": "Mn8Ga4CN3", "space_group": "P-3m1", "property": "relaxed structure and formation energy", "method": {"name": "r²SCAN", "program": "dft", "known_error": "On magnetic metals in our tests, it missed measured formation enthalpies by 0.08 eV per atom and volumes by 2% on average. Its competing phases and elements may have used any of our builds. Put on one zero, their energies agreed within 0.13 meV per atom in nine of ten, but about one magnetic run in fifty ended in another state."}, "notes": ["A learned potential took the relaxation's first steps, and DFT finished it. No distortion of lower symmetry was looked for, except any that an order of spins or orbitals brings, so the crystal may be unstable against one.", "The hull is built from a list of measured and predicted phases of these elements, in the same method. Most of those were relaxed by a learned potential and then loosely by DFT, which in a few left the potential's cell as it was.", "In our tests the cohesive energies of 22 transition metals missed by 0.4 eV per atom on average, and a compound carries its elements' errors in proportion.", "The states at the Fermi level are averaged over about 0.1 eV.", "A label such as Mn1 counts that element's sites, in the structure's order.", "Our list of phases has no other structure of this formula, so none was compared.", "r²SCAN can give a metal moments that are too large, or that the real one lacks, and can choose the wrong order.", "r²SCAN's large moments on Mn made several metals' volumes over 5% too large in our tests."], "structure": {"cell": {"a": 2.915, "c": 25.641}, "sites": [["Mn", "2d", "1/3", "2/3", 0.043], ["Mn", "2d", "1/3", "2/3", 0.2024], ["Mn", "2d", "1/3", "2/3", 0.5446], ["Mn", "2d", "1/3", "2/3", 0.7083], ["Ga", "2d", "1/3", "2/3", 0.3736], ["Ga", "2d", "1/3", "2/3", 0.8785], ["C", "1a", 0, 0, 0], ["N", "1b", 0, 0, 0.5], ["N", "2c", 0, 0, 0.2472]], "relaxed_in": "r²SCAN", "before_relaxation": {"source": "a calculated one, made by putting other elements into a structure from the Materials Project or the Crystallography Open Database and relaxing it with the learned potential PET-OMat", "space_group": "P-3m1", "cell": {"a": 2.867, "c": 24.835}, "sites": [["Mn", "2d", "1/3", "2/3", 0.0422], ["Mn", "2d", "1/3", "2/3", 0.2067], ["Mn", "2d", "1/3", "2/3", 0.5428], ["Mn", "2d", "1/3", "2/3", 0.7079], ["Ga", "2d", "1/3", "2/3", 0.3746], ["Ga", "2d", "1/3", "2/3", 0.8761], ["C", "1a", 0, 0, 0], ["N", "1b", 0, 0, 0.5], ["N", "2c", 0, 0, 0.2494]]}}, "values": {"formation_energy_eV_per_atom": -0.343, "energy_above_hull_meV_per_atom": 46, "cohesive_energy_eV_per_atom": 4.04, "band_gap_eV": 0.0, "states_at_fermi_level_per_eV_per_atom": 0.44, "unenhanced_sommerfeld_coefficient_mJ_per_K2_per_mol_of_atoms": 1.05, "density_g_per_cm3": 6.8, "volume_Å3_per_atom": 11.79, "magnetic_order": "antiferromagnetic", "kind_of_order_is_decided_in_this_method": true, "net_moment_μB_per_formula_unit": 0.0, "dimensions_of_bonding": 3, "is_polar": false, "nearest_neighbours_Å": {"Mn–C": 2.01, "Mn–N": 2.03, "Mn–Ga": 2.62}, "neighbours": {"Mn1": "3 C at 2.01 Å, 3 Ga at 2.62 Å and 9 Mn (3 at 2.77 and 6 at 2.91 Å)", "Mn2, Mn3 and Mn4": "3 N at 2.03 to 2.04 Å, 3 Ga at 2.67 to 2.69 Å and 9 Mn at 2.84 to 2.91 Å", "Ga1": "6 Mn at 2.69 Å and 6 Ga at 2.91 Å [anticuboctahedron]", "Ga2": "6 Mn (3 at 2.62 and 3 at 2.67 Å) and 6 Ga at 2.91 Å [anticuboctahedron]", "C": "6 Mn at 2.01 Å [CMn₆ octahedron]", "N1 and N2": "6 Mn at 2.03 to 2.04 Å [NMn₆ octahedron]"}, "lowest_mixture_of_other_formulas": [{"formula": "Mn6Ga2CN", "space_group": "Fm-3m", "share_of_atoms": 0.625, "formation_energy_eV_per_atom": -0.31, "structure_is_from": "Alexandria"}, {"formula": "GaN", "space_group": "P6_3mc", "share_of_atoms": 0.15, "formation_energy_eV_per_atom": -0.653, "structure_is_from": "the Materials Project"}, {"formula": "Mn3N2", "space_group": "I4/mmm", "share_of_atoms": 0.125, "formation_energy_eV_per_atom": -0.585, "structure_is_from": "the Materials Project"}, {"formula": "MnGa", "space_group": "P4/mmm", "share_of_atoms": 0.1, "formation_energy_eV_per_atom": -0.236, "structure_is_from": "the Materials Project"}], "energy_above_that_mixture_meV_per_atom": 46}, "notes_on_the_results": {"notes": ["Through its 3 C, Mn1 shares edges with 3 Mn, and corners with 9 Mn (Mn–C–Mn 93 to 180°). Through their 3 N, Mn2 to Mn4 each share edges with 3 Mn, and corners with 9 Mn (Mn–N–Mn 91 to 180°). That count leaves out Ga.", "The formation energy is relative to antiferromagnetic δ-Mn (lower in r²SCAN than its usual form), α-Ga, graphite and N₂ molecules.", "In its magnetic order, a distortion strains the crystal by up to 1.3% and shifts atoms by up to 0.09 Å, which is averaged out in the structure that is given. Before that averaging, Mn2 has 3 N (1 at 1.98 and 2 at 2.07 Å); Mn4 has 3 N (1 at 1.98 and 2 at 2.06 Å); Mn3 has 3 N (1 at 1.98 and 2 at 2.06 Å)."]}, "run_times": {"relaxation_and_ground_state": ["The learned potential PET-OMat, first guess at the structure, which DFT may not use (16 atoms): 8 s on 4 vCPUs (AMD EPYC).", "r²SCAN single point (16 atoms, 64 k-points, spin-polarised): 24 s on 4 vCPUs (Intel Xeon).", "r²SCAN single point, 66 runs (spin-polarised): from 5 s (16 atoms, 392 k-points, light settings) to 2.5 min (32 atoms, 324 k-points) on 16 vCPUs, summing to 37 min.", "r²SCAN relaxation, 13 runs (spin-polarised): from 32 s (16 atoms, 338 k-points, 7 steps) to 2.1 min (32 atoms, 108 k-points, 6 steps) on 16 vCPUs, summing to 13 min.", "r²SCAN single point with band energies (32 atoms, 324 k-points, bands at 181 k-points, spin-polarised): 3.0 min on 16 vCPUs (Intel Xeon).", "Together these used 14 vCPU-hours."]}}